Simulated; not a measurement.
{"material": "amorphous In₅₁Si₂₉Zn₁₅Ga₅ oxide", "family": "amorphous oxide semiconductors", "design": {"base": "In", "second": "Si", "second_percent": 29, "third": "Zn", "third_percent": 15, "fourth": "Ga", "fourth_percent": 5}, "nominal_atomic_percent": {"Ga": 1.95, "In": 19.84, "O": 61.09, "Si": 11.28, "Zn": 5.84}, "method": "One cell of this glass, which learned potentials quenched from the melt and DFT then relaxed. One cell's values scatter about the glass's. Springs kept the hot anions from pairing. So fast a quench leaves more disorder than a real glass has, and the composition may really crystallise or unmix. VASP then calculated the cells in r²SCAN+rVV10 at one k-point, without spin. A cell counts as relaxed if no force is over 0.15 eV/Å. A learned potential proposes how the ions follow a strain or a field, and directions in which it slides are pinned. That can leave one cell's modulus a fifth too high. The moduli are Voigt's averages, an upper bound. Neighbours are counted within 1.32 times the cation's usual distance to its three nearest anions, and their means are over the cations. The mean bond length averages each kind of bond's median. The formation energy is from the elements' crystals and molecules, whose runs had their own cutoff and k-meshes, with no correction. The electrons' responses are plain r²SCAN's. ε∞ is from our DFT code, by perturbation theory on a 3×3×3 mesh, with the cells as VASP had relaxed them. The ions' part of κ is VASP's, with Born charges from a finite field at one k-point. The spectrum is VASP's, of independent electrons on a 3×3×3 mesh, with the empty bands raised by HSE06's shift. Tauc's line is fitted where α is 30,000 to 200,000 per cm, and no gap is given where it ends well below the cells' lowest transitions. The index is at 633 nm, from our DFT code's ε∞, with that spectrum's dispersion.", "check_against_measurements": {"summary": "Against measurements on dense films and bulk glasses of oxides and oxynitrides, this method's mean error, and its root-mean-square error in a change, were: density 1% low and 5% (45 cases); Young's modulus 18% low and 21% (29 cases); index 1% high and 3% (34 cases); dielectric constant κ 3% low and 37% (76 cases); Tauc gap 13% low and 23% (31 cases, and 1 with no value). Over amorphous materials of all sorts, they were 1% high and 2% for 50 bond lengths, and 1% high and 13% for 53 coordination numbers. No formation energy or thermal conductivity was compared. Those cases had ε∞ from VASP's finite field at one k-point, so the index and κ with our DFT code's ε∞ haven't been compared with measurements.", "properties": {"density": {"bar": "met", "least_change_taken_as_resolved": "12%"}, "Young's modulus": {"bar": "missed, with an error in a change of 21% (23% among films), against a bar of 11% and 64% for predicting no change", "least_change_taken_as_resolved": "26%"}, "refractive index": {"bar": "missed, with an error in a change of 4.1% among films, against a bar of 3.5% and 19% for predicting no change", "least_change_taken_as_resolved": "7%"}, "dielectric constant κ": {"bar": "missed, with an error in a change of 37% (45% among films), against a bar of 15% and 90% for predicting no change", "least_change_taken_as_resolved": "57%"}, "mean bond length": {"bar": "missed, with an error in a change of 2.7% among films, against a bar of 2% and 22% for predicting no change", "least_change_taken_as_resolved": "4%"}, "mean coordination number": {"bar": "missed, with an error in a change of 13% (15% among films), against a bar of 10% and 69% for predicting no change", "least_change_taken_as_resolved": "17%"}}}, "atoms_in_the_cell": {"Ga": 2, "In": 20, "O": 61, "Si": 11, "Zn": 6}, "density_g_per_cm3": 5.25, "mean_coordination": 4.923, "mean_bond_length_angstrom": 2.004, "formation_energy_ev_per_atom": -2.122, "static_dielectric_constant": 11.056, "refractive_index": 1.916, "electronic_dielectric_constant": 3.544, "hse06_gap_between_levels_at_gamma_ev": 2.974, "failures": ["It gave no elastic constants. They came out unstable, which this method's noise can cause."], "structure_from_the_learned_potential": {"cubic_cell_side_angstrom": 10.951, "positions_angstrom": {"Ga": [[5.651, 5.311, 4.602], [5.818, 9.265, 0.773]], "In": [[0.813, 3.204, 9.639], [1.812, 1.618, 2.258], [7.909, 3.192, 6.596], [1.015, 9.043, 7.888], [10.883, 10.022, 4.134], [6.443, 3.324, 1.908], [6.648, 3.566, 9.654], [8.306, 8.873, 8.062], [3.211, 7.461, 9.91], [9.829, 5.867, 7.806], [0.145, 1.911, 5.972], [0.284, 9.923, 0.309], [10.732, 6.843, 10.541], [2.775, 10.684, 5.053], [2.317, 5.297, 1.556], [3.382, 2.412, 7.562], [0.181, 7.011, 3.102], [2.94, 9.264, 1.906], [9.511, 2.547, 0.983], [2.942, 10.913, 9.884]], "O": [[9.322, 8.98, 0.099], [4.676, 6.928, 4.269], [4.569, 6.343, 8.857], [6.646, 7.642, 0.827], [0.813, 1.131, 4.121], [10.917, 5.064, 9.379], [9.6, 0.426, 0.856], [9.841, 2.284, 9.67], [8.73, 10.796, 9.308], [1.707, 7.023, 8.286], [4.134, 9.426, 10.944], [3.731, 1.627, 5.564], [3.086, 3.226, 1.692], [1.01, 10.339, 6.137], [7.032, 10.55, 0.431], [2.163, 6.107, 3.524], [6.372, 10.656, 4.705], [8.402, 7.04, 6.785], [2.775, 8.666, 3.946], [7.244, 7.47, 9.22], [8.861, 6.19, 0.014], [6.07, 9.783, 7.939], [2.913, 4.853, 7.286], [7.431, 4.599, 4.925], [4.068, 0.491, 8.111], [1.394, 8.164, 10.732], [2.571, 7.022, 5.931], [4.929, 3.707, 8.23], [1.327, 2.478, 7.588], [5.082, 3.021, 0.124], [9.439, 1.532, 7.16], [5.864, 5.091, 2.729], [7.38, 1.905, 8.442], [2.029, 0.042, 0.857], [5.133, 9.383, 2.493], [0.412, 5.488, 6.474], [0.565, 2.79, 0.934], [8.972, 10.674, 3.912], [5.464, 5.737, 6.556], [5.542, 2.081, 3.391], [8.251, 10.123, 6.398], [9.516, 5.706, 3.805], [0.387, 5.925, 1.406], [3.567, 6.971, 1.078], [6.243, 2.101, 5.988], [6.405, 5.382, 10.737], [10.552, 8.072, 4.736], [2.806, 2.157, 9.963], [7.944, 4.621, 8.113], [2.749, 4.601, 10.514], [8.544, 3.384, 2.755], [7.466, 8.409, 4.416], [0.676, 9.118, 2.329], [4.512, 3.939, 4.948], [7.605, 2.704, 0.351], [3.264, 0.277, 3.12], [10.196, 7.995, 8.517], [4.278, 9.618, 6.026], [0.954, 10.582, 9.287], [9.597, 3.351, 5.236], [3.326, 9.099, 8.442]], "Si": [[3.5, 3.241, 0.067], [8.575, 10.408, 0.038], [4.491, 9.891, 7.611], [8.841, 4.273, 4.077], [7.852, 9.958, 4.796], [1.807, 6.053, 6.988], [8.932, 1.387, 8.7], [7.397, 6.688, 10.652], [5.024, 2.437, 4.918], [4.454, 5.218, 7.738], [3.058, 7.138, 4.413]], "Zn": [[8.834, 7.162, 4.937], [5.497, 8.719, 4.429], [6.642, 0.381, 6.844], [6.865, 6.308, 7.693], [5.315, 6.273, 1.389], [5.282, 0.232, 3.105]]}}, "structure_relaxed_by_dft": {"cubic_cell_side_angstrom": 10.916, "positions_angstrom": {"Ga": [[5.633, 5.29, 4.596], [5.795, 9.236, 0.761]], "In": [[0.809, 3.188, 9.591], [1.821, 1.627, 2.253], [7.891, 3.179, 6.565], [1.011, 8.996, 7.848], [10.845, 10.006, 4.125], [6.43, 3.323, 1.878], [6.638, 3.55, 9.618], [8.281, 8.839, 8.04], [3.2, 7.419, 9.885], [9.79, 5.832, 7.768], [0.157, 1.922, 5.936], [0.281, 9.895, 0.306], [10.678, 6.826, 10.503], [2.778, 10.637, 5.035], [2.3, 5.283, 1.553], [3.383, 2.403, 7.522], [0.173, 7.005, 3.094], [2.921, 9.224, 1.888], [9.494, 2.542, 0.984], [2.918, 10.886, 9.838]], "O": [[9.282, 8.93, 0.102], [4.653, 6.905, 4.247], [4.574, 6.344, 8.811], [6.638, 7.616, 0.86], [0.807, 1.141, 4.092], [10.879, 5.039, 9.343], [9.578, 0.418, 0.86], [9.816, 2.264, 9.639], [8.717, 10.745, 9.277], [1.693, 6.969, 8.28], [4.12, 9.393, 10.881], [3.711, 1.607, 5.535], [3.085, 3.236, 1.678], [1.014, 10.309, 6.12], [7.002, 10.531, 0.418], [2.137, 6.071, 3.529], [6.342, 10.662, 4.699], [8.354, 7.02, 6.768], [2.737, 8.637, 3.933], [7.231, 7.445, 9.223], [8.83, 6.127, 0.049], [6.055, 9.726, 7.932], [2.909, 4.82, 7.264], [7.415, 4.576, 4.919], [4.06, 0.474, 8.066], [1.395, 8.136, 10.711], [2.566, 7.003, 5.931], [4.926, 3.694, 8.213], [1.328, 2.476, 7.553], [5.076, 2.958, 0.113], [9.42, 1.529, 7.123], [5.882, 5.08, 2.732], [7.35, 1.865, 8.412], [2.024, 0.055, 0.846], [5.107, 9.345, 2.484], [0.408, 5.442, 6.44], [0.581, 2.796, 0.927], [8.946, 10.691, 3.911], [5.454, 5.716, 6.526], [5.526, 2.094, 3.367], [8.222, 10.108, 6.391], [9.47, 5.716, 3.769], [0.38, 5.914, 1.396], [3.544, 6.972, 1.101], [6.202, 2.119, 5.984], [6.361, 5.351, 10.726], [10.529, 8.059, 4.748], [2.792, 2.164, 9.913], [7.927, 4.595, 8.093], [2.783, 4.625, 10.471], [8.523, 3.367, 2.744], [7.445, 8.415, 4.383], [0.656, 9.097, 2.322], [4.457, 3.931, 4.928], [7.598, 2.68, 0.332], [3.258, 0.278, 3.102], [10.165, 7.952, 8.493], [4.281, 9.553, 5.992], [0.936, 10.537, 9.246], [9.594, 3.362, 5.214], [3.293, 9.047, 8.393]], "Si": [[3.503, 3.242, 0.052], [8.547, 10.369, 0.039], [4.478, 9.827, 7.582], [8.821, 4.27, 4.056], [7.821, 9.967, 4.789], [1.798, 6.016, 6.97], [8.913, 1.368, 8.663], [7.372, 6.648, 10.65], [4.997, 2.434, 4.894], [4.446, 5.197, 7.711], [3.036, 7.113, 4.404]], "Zn": [[8.796, 7.161, 4.925], [5.478, 8.694, 4.418], [6.614, 0.409, 6.879], [6.827, 6.292, 7.701], [5.286, 6.278, 1.436], [5.27, 0.237, 3.089]]}}, "run_times": ["r²SCAN response to a field in our DFT code, 4 runs (100 to 103 atoms): 27 to 31 s each on one H100."]}